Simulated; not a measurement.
{"formula": "Mg2Ge", "space_group": "Fm-3m", "property": "sound speeds, the Debye temperature, and rough estimates of the thermal conductivity", "method": {"name": "Christoffel's equation for sound, starting from the crystal as relaxed in vdW-DF3-opt2", "program": "VASP 6.6.1", "run_in": "vdW-DF3-opt2", "by_quantity": ["Debye temperature, longitudinal speed of sound, transverse speed of sound: vdW-DF3-opt2, from the elastic constants"], "in_general": "The elastic constants, from strained cells in the ground state's own method, give the speeds and the Debye temperature. Cahill's model gives the conductivity of a glass, and Slack's formula a rough one for the crystal, with no scattering calculated and the anharmonicity guessed from Poisson's ratio. In our test on 51 measured crystals, with r²SCAN's elastic constants, Slack's was typically off by a factor of 2.6, either way. The ground state's own program gives the stresses. Our own scripts fit the elastic constants to them, and apply the published formulas."}, "values": {"longitudinal_sound_speed_of_a_polycrystal_in_km/s": 5.97, "shear_sound_speed_of_a_polycrystal_in_km/s": 3.77, "Debye_mean_of_the_sound_speeds_in_km/s": 4.15, "highest_sound_speed_in_any_direction_in_km/s": 5.99, "lowest_sound_speed_in_any_direction_in_km/s": 3.75, "acoustic_impedance_of_a_polycrystal_in_MRayl": 18.6, "Debye_temperature_from_the_elastic_constants_in_K": 443, "least_lattice_thermal_conductivity_at_300_K_by_Cahill's_model_in_W/(m_K)": 0.86, "lattice_thermal_conductivity_at_300_K_by_Slack's_formula_in_W/(m_K)": 38.2}, "structure": {"cell": {"a": 6.372}, "sites": [["Mg", "8c", 0.25, 0.25, 0.25], ["Ge", "4a", 0, 0, 0]], "relaxed_in": "vdW-DF3-opt2", "starting_structure": "a measured one from the Crystallography Open Database"}, "notes_on_the_results": {"notes": ["Sound, from the elastic constants by VASP's vdW-DF3-opt2: in a polycrystal 5.97 km/s lengthwise and 3.77 in shear, from a bulk modulus of 51.9 GPa, a shear modulus of 44.2 GPa and a density of 3.11 g/cm³. Its acoustic impedance is 18.6 MRayl.", "The three waves' speeds in km/s are 5.99, 3.75 and 3.75 along a. Over all directions they range from 3.75 to 5.99.", "Debye temperature: 443 K, from a mean speed of 4.15 km/s, which is over the single crystal's directions and weights the slowest waves most.", "Cahill's model gives 0.86 W/(m K) at 300 K for the conductivity that its lattice would have as a glass, which is roughly the least that it could have.", "Slack's formula gives 38 W/(m K) at 300 K, for 3 atoms in the primitive cell and a Grüneisen parameter of 1.17, which is only guessed from Poisson's ratio, 0.17. No scattering of phonons was calculated."]}, "run_times": {"this_calculation": ["The learned potential PET-OMat, finite-difference Hessian to precondition DFT's relaxation, 2 runs (3 atoms): 8 s each on 4 vCPUs (AMD EPYC).", "VASP, vdW-DF3-opt2 relaxation in a fixed cell for the elastic constants, 2 runs (3 atoms, 16×16×16 k-mesh, 2 steps): 3.1 min each on 16 vCPUs (AMD EPYC).", "Together these used 1.7 vCPU-hours."]}}